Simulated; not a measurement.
{"formula": "MgHf4Co5", "space_group": "P4/mmm", "property": "electric field gradients and quadrupole couplings", "method": {"name": "r²SCAN", "program": "dft", "known_error": "In our tests on 74 crystals, none a known magnet or with a U, 83 quadrupole couplings lay typically 10% from the measured ones, but small ones can be far off, and in four salts with nearly degenerate d orbitals Fe's Mössbauer splittings were mostly 1.6 to 3 times too large."}, "notes": ["Spin–orbit coupling is left out, which can move the gradients at and beside Hf. In our tests it moved some heavy elements' by next to nothing, and Bi's in Bi₂Se₃ by over half.", "The gradients are those of the magnetic state, whose order, uneven filling of the orbitals or slight distortion can give a site a gradient or an asymmetry that the structure's symmetry forbids. An NQR line leaves out the hyperfine field of that order, which would split it.", "The remaining notes are on the crystal's structure and ground state.", "r²SCAN puts the magnetic metals Cr, Fe and Co too low in energy beside many of their compounds, so one that has been made can seem unstable, most of all where that element is among its competing phases.", "r²SCAN can give a metal moments that are too large, or that the real one lacks, and can choose the wrong order."], "caution": "Some of these results are doubtful; see the notes after them.", "values": {"sites": null}, "structure": {"cell": {"a": 3.164, "c": 15.585}, "sites": [["Mg", "1a", 0, 0, 0], ["Hf", "2g", 0, 0, 0.1938], ["Hf", "2g", 0, 0, 0.3979], ["Co", "1d", 0.5, 0.5, 0.5], ["Co", "2h", 0.5, 0.5, 0.1037], ["Co", "2h", 0.5, 0.5, 0.298]], "relaxed_in": "r²SCAN", "starting_structure": "a calculated one from the Alexandria database"}, "ground_state": {"method": "r²SCAN", "program": "dft", "energy_above_hull_meV_per_atom": 28, "magnetic_order": "antiferromagnetic", "kind_of_order_is_decided_in_this_method": false}, "notes_on_the_results": {"notes": ["The gradients are for atoms at rest. Vzz is the tensor's principal value of largest size, in 10²¹ V/m², and η its asymmetry. C_Q is the size of eQVzz/h, for ⁵⁹Co, which has spin 7/2 and Q = +420 mb (Stone, IAEA, INDC(NDS)-0833, 2021). A site's number counts its element's sites in the structure's order. None is given as a value, since a gradient at Co didn't settle.", "The gradient at Co1 didn't settle, since its Vzz of about +0.27 changes by 0.09 on a coarser mesh of k-points.", "At Co2, Vzz = +0.88 along c and η = 0, so ⁵⁹Co has C_Q = 8.98 MHz and its highest NQR line at 1.92 MHz.", "At Co3, Vzz = −0.20 along c (towards a neighbouring Co) and η = 0, so ⁵⁹Co has C_Q = 2.07 MHz and its highest NQR line at 0.443 MHz. A coarser mesh of k-points changes it by 15%.", "By Löwdin's projections, Co2's d orbitals hold 7.92 electrons, and dxy + dx²−y² − (dxz + dyz)/2 − dz² is +0.02, with z along the axis of Vzz; Co3's d orbitals hold 7.78 electrons, and dxy + dx²−y² − (dxz + dyz)/2 − dz² is +0.02, with z along the axis of Vzz. These counts move charge from anions to cations, so they compare only between sites with like neighbours, and to about 0.03 electron. A positive imbalance makes Vzz more positive, but uneven p orbitals, which aren't counted, often outweigh it.", "Vzz at other sites: Mg −0.53, Hf1 +4.67, Hf2 +0.77.", "At another element's site that isn't called unsure, a coarser mesh of k-points may change the gradient by up to a quarter, or by 0.04 × 10²¹ V/m² where it is small.", "The remaining notes are on the crystal's structure and ground state.", "The magnetic order is undecided, since the lowest states are too close to rank with confidence."]}, "run_times": {"this_property": ["r²SCAN single point with electric field gradients, 2 runs (20 atoms, spin-polarised): 41 s (288 k-points) and 59 s (578 k-points) on 16 vCPUs (AMD EPYC).", "r²SCAN single point (20 atoms, 288 k-points, spin-polarised): 78 s on 16 vCPUs (Intel Xeon).", "Together these used 47 vCPU-minutes."]}}